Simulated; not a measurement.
{"formula": "TiO2", "space_group": "C2/m", "property": "spin–orbit splittings at the band edges", "method": {"name": "r²SCAN with spin–orbit coupling", "program": "dft", "known_error": "In our tests on 11 semiconductors with no atom heavier than tellurium, r²SCAN's split-off energies were typically 5% under the measured ones (in Carrier and Wei, arXiv:cond-mat/0403409), while its gaps are usually too narrow, and its spin splittings have had only one test against measurement (Sakano et al., arXiv:1205.3005)."}, "notes": ["The bands, and so the gap, were made self-consistent with spin–orbit coupling, with no atom moved.", "The crystal has an inversion, which with time reversal keeps every level twofold, so no band's spins are split.", "Coordinates of k are in the reciprocal axes of the conventional cell.", "The remaining notes are on the crystal's structure and ground state.", "In a wide-gap oxide of Ti, V, Nb, Ta, Mo or W, the gap in r²SCAN is typically 0 to 15% below the measured edge of absorption, by our tests."], "structure": {"cell": {"a": 12.188, "b": 3.733, "c": 6.561, "beta": 107.01}, "sites": [["Ti", "4i", 0.1006, 0, 0.2096], ["Ti", "4i", 0.1945, 0, 0.7827], ["O", "4i", 0.0583, 0, 0.8705], ["O", "4i", 0.133, 0, 0.5037], ["O", "4i", 0.264, 0, 0.153], ["O", "4i", 0.3615, 0, 0.7942]], "relaxed_in": "r²SCAN", "starting_structure": "a calculated one from the Materials Project"}, "values": {"r²SCAN_gap_without_the_coupling_eV": 3.2, "r²SCAN_gap_with_the_coupling_eV": 3.2, "valence_top_at": "near k = (0.99, 0.43, −0.5)", "conduction_bottom_at": "Γ", "valence_spin_splitting_meV": 0, "valence_spin_splitting_coefficient_α_eV_Å": 0, "conduction_spin_splitting_meV": 0, "conduction_spin_splitting_coefficient_α_eV_Å": 0}, "measured": ["Measured: band gap 3.0 eV (TiO2 (B), n-type)."], "ground_state": {"method": "r²SCAN", "program": "dft", "energy_above_hull_meV_per_atom": 0, "magnetic_order": "none"}, "notes_on_the_results": {"notes": ["Without the coupling, neither edge is a threefold level that lies clear of the other bands, so no split-off energy is given."]}, "run_times": {"this_property": ["r²SCAN+SOC single point with band energies (12 atoms, 72 k-points, with a search for the band edges): 3.0 min on 16 vCPUs (AMD EPYC)."]}}